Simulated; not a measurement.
{"formula": "YVFe10Co", "space_group": "Imm2", "property": "magnetic ground state among collinear orders", "method": {"name": "r²SCAN", "program": "dft", "known_error": "On metals of V to Ni other than oxides and halides in our tests, it told rightly whether a magnet has a net moment or is an antiferromagnet in 82 of 96, made strong magnets' net moments 14% too large on average, and gave moments to 13 of 22 that have no magnetic order. Its competing phases and elements may have used any of our builds. Put on one zero, their energies agreed within 0.13 meV per atom in nine of ten, but about one magnetic run in fifty ended in another state."}, "notes": ["The moments are spins alone, and a site's is that within a sphere whose radius is about 0.4 of its atom's shortest bond.", "A label such as Fe1 counts that element's sites, in the structure's order.", "Moments that are too large can reverse the polarisation's sign, as they do in iron.", "r²SCAN puts the magnetic metals Cr, Fe and Co too low in energy beside many of their compounds, so one that has been made can seem unstable, most of all where that element is among its competing phases.", "In our tests r²SCAN made most magnetic metals' net moments too large, a few by over half. A weak moment can be several times too large, and even a large one may not be real."], "caution": "Some of these results are doubtful; see the notes after them.", "structure": {"cell": {"a": 4.81, "b": 8.322, "c": 8.576}, "sites": [["Y", "2a", 0, 0, 0], ["V", "2a", 0, 0, 0.3706], ["Fe", "2a", 0, 0, 0.6422], ["Fe", "2b", 0, 0.5, 0.7361], ["Fe", "4d", 0, 0.294, 0.5081], ["Fe", "4d", 0, 0.3565, 0.0069], ["Fe", "8e", 0.2509, 0.2532, 0.2551], ["Co", "2b", 0, 0.5, 0.2727]], "relaxed_in": "r²SCAN", "starting_structure": "a calculated one, made by putting other elements into a structure from the Materials Project or the Crystallography Open Database and relaxing it with the learned potential PET-OMat"}, "values": {"magnetic_order": "ferrimagnetic", "kind_of_order_is_decided_in_this_method": true, "net_moment_μB_per_formula_unit": 24.21, "magnetisation_T": 1.64, "site_moments_μB": {"Y": -0.36, "V": -1.91, "Fe1": 2.76, "Fe2": 2.63, "Fe3": 2.84, "Fe4": 2.88, "Fe5": 2.62, "Co": 1.85}, "spin_polarisation_at_fermi_level_percent": -35, "list_of_orders": [{"order": "the ground state's order (spins opposed in all of the Fe1–V pairs at 2.33 Å, none of the Fe4–Fe4 pairs at 2.39 Å, none of the Fe2–Fe5 pairs at 2.43 Å, none of the Fe3–Fe5 pairs at 2.47 Å and none at 2.51 Å)", "energy_meV_per_magnetic_atom": 0}, {"order": "spins opposed in all of the Fe1–V pairs at 2.33 Å, all of the Fe4–Fe4 pairs at 2.39 Å, none of the Fe2–Fe5 pairs at 2.43 Å, none of the Fe3–Fe5 pairs at 2.47 Å and none at 2.51 Å", "energy_meV_per_magnetic_atom": 90}, {"order": "spins opposed in all of the Fe1–V pairs at 2.33 Å, none of the Fe4–Fe4 pairs at 2.39 Å, all of the Fe2–Fe5 pairs at 2.43 Å, none of the Fe3–Fe5 pairs at 2.47 Å and none at 2.51 Å", "energy_meV_per_magnetic_atom": 113}]}, "ground_state": {"method": "r²SCAN", "program": "dft", "energy_above_hull_meV_per_atom": 38}, "notes_on_the_results": {"notes": ["By their coarse meshes of k-points, the list's energies can be several meV off.", "The polarisation is averaged over about 0.1 eV, and is negative since it favours the minority spin.", "Spins are opposed in all of the Fe1–V pairs at 2.33 Å and in none of the Co–Fe5 pairs at 2.39 Å.", "This is the lowest state found from 60 collinear starts. The list's distances and energies, per V or Fe or Co atom, are from rougher runs with fewer k-points, on the structure relaxed from parallel spins. Some spins of a parallel start turned over by themselves, so there is no relaxed parallel state to compare with. The list leaves out further states, from +164 up."]}}